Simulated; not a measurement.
{"formula": "LiSr3SbO6", "space_group": "R-3c", "property": "lattice thermal conductivity", "of": {"temperature_K": 600}, "method": {"name": "the phonons' Boltzmann equation with three-phonon, four-phonon and isotope scattering, and wave-like tunnelling between branches, on forces from r²SCAN", "program": "The DFT code, phono3py 4.13 and FourPhonon 1.3, with our own scripts for the force constants", "known_error": "In our tests near 300 K, some in PBEsol, crystals that were too anharmonic for this method or had imaginary modes came out at 0.3 to 4 times the measured value."}, "notes": ["The crystal is taken as perfectly ordered, and any mixing of its elements on one kind of site, as in a solid solution, would usually lower the conductivity, and greatly if their masses differ widely.", "Wavevectors q are in the reciprocal axes of the conventional cell.", "The values leave out spin–orbit coupling.", "The remaining notes are on the crystal's structure and ground state.", "The gap in r²SCAN is typically 20 to 30% too narrow, by our tests."], "caution": "Some of these results are doubtful; see the notes after them.", "structure": {"cell": {"a": 9.785, "c": 11.204}, "sites": [["Li", "6a", 0, 0, 0.25], ["Sr", "18e", 0.3517, 0, 0.25], ["Sb", "6b", 0, 0, 0], ["O", "36f", 0.0236, 0.1757, 0.3953]], "relaxed_in": "r²SCAN", "starting_structure": "a calculated one from the Materials Project"}, "values": {"conductivity_W_per_m_K": null}, "ground_state": {"method": "r²SCAN", "program": "dft", "energy_above_hull_meV_per_atom": 0, "magnetic_order": "none"}, "notes_on_the_results": {"notes": ["The conductivity isn't settled, since at 600 K the calculated widths of its phonons are on average 25.1% of their frequencies, counting none as over 100%, and we trust this perturbation theory only up to 8%. Without four-phonon scattering, whose calculated rates are unsure once they are so high, the mean width would be 6.3%. The fitted force constants give no imaginary phonon.", "The solution itself came to 1.17 W/(m K), as a mean over directions. That and the figures below may be far off, and count as no values. In our tests, crystals that were too anharmonic mostly came out at 0.4 to 0.9 times their measured conductivities, but CuI at 4 times. The force constants were fitted to the forces in 64 randomly displaced supercells, with Born charges found by perturbation theory with r²SCAN.", "By direction, the solution came to 1.03 W/(m K) in the plane of a and b, and 1.47 along c.", "The heat capacity is 2.79 MJ/(m³ K). In displacements as large as classical thermal motion's, the cubic forces are 22% of the harmonic ones. The strongest bonds set that figure, which says little of a loosely held atom. Over all the modes, most of which carry little heat, the phonons' widths are on average 25.1% of their frequencies, and would be 6.3% without four-phonon scattering. Four-phonon collisions make 42% of the scattering of those that carry the heat.", "Half of the heat is carried by phonons below 55 cm⁻¹, and nine tenths below 562, in a spectrum that reaches 680 and whose widest gap runs from 458 to 512. Half is carried by free paths of over 3.6 nm, in modes that hold 0.66% of the heat capacity. Half is carried by phonons that are faster than 2.9 km/s, and half by those that live longer than 1.2 ps. These medians follow whichever modes still carry the heat, so more scattering can raise them.", "By frequency, in steps of 100 cm⁻¹ from zero, the shares of the heat are 68, 6, 6, 5, 2 and 9%, with 5% above 600. By branch, counted from the lowest at each wavevector, the first 6 carry 18, 32, 16, 1, 0 and 0%, and the other 60 together 32%.", "These are the 8 modes with the largest shares of the heat on this mesh of 375 wavevectors, each with its number of equivalent wavevectors, its frequency, speed and lifetime, and their joint share: branch 2 at q = (1/5, 0, 1/5), ×6, 35 cm⁻¹, 3.6 km/s, 7.4 ps, 5.7%; branch 3 at q = (1/5, 0, 0), ×6, 46 cm⁻¹, 5.7 km/s, 2.3 ps, 5.6%; branch 2 at q = (1/5, 0, 0), ×6, 26 cm⁻¹, 3.2 km/s, 6.7 ps, 5.3%; branch 2 at q = (0, 1/5, 1/5), ×6, 34 cm⁻¹, 3.5 km/s, 5.2 ps, 3.9%; branch 1 at q = (1/5, 0, 0), ×6, 22 cm⁻¹, 2.8 km/s, 5.7 ps, 3.2%; branch 1 at q = (1/5, 0, 1/5), ×6, 32 cm⁻¹, 3.2 km/s, 3.7 ps, 2.4%; branch 3 at q = (0, 1/5, 1/5), ×6, 55 cm⁻¹, 5.3 km/s, 1.3 ps, 2.2%; branch 2 at q = (0, 0, 1/5), ×2, 17 cm⁻¹, 2.9 km/s, 14 ps, 2.2%. The modes nearest Γ also stand for the longer waves that the mesh misses, so their shares, and those of the lowest frequencies, depend on the mesh. The four-phonon rates are sampled at random, so the lifetime and share of a mode that is scattered mostly that way can be far off.", "It would be 53% higher without four-phonon scattering, the same with one isotope of each element, and the same by relaxation times. Tunnelling between modes gives 53% of it, or 0.62 W/(m K), which is left out of the shares of the heat above. Our own correction for the longest sound waves, which phono3py's mesh samples poorly, gives 7% of the conductivity. In grains of 100 nm, whose walls scatter every phonon, it is 1.13 W/(m K), or 97% as much. That includes 0.62 W/(m K) of tunnelling, which was calculated again with the walls' scattering added to the modes' widths. Of the heat in those grains, tunnelling aside, half is carried below 63 cm⁻¹ and nine tenths below 569, and the lowest three branches carry 64%. With tunnelling, the conductivity within such a grain is 0.98 W/(m K) along a, 0.98 along b and 1.41 along c. Tunnelling isn't calculated again for the mean values without four-phonon scattering and with one isotope of each element, but is held at 0.62 W/(m K).", "By the fitted force constants, the lowest optical mode at Γ is 101 cm⁻¹, with 45% of its kinetic energy on Sr, 29% on O and 27% on Li; and the lowest mode of the waves that double the cell, at q = (0, 1/2, 1), is 57 cm⁻¹, with 49% of its kinetic energy on Sr and 48% on O. A mode can be low because its atoms are heavy, so these shares needn't show which atom is held most loosely.", "At 600 K its phonons are strongly damped. Heat then also shifts their frequencies, which is left out, and can change the value by a third or more.", "A separate calculation of its harmonic spectrum, by frozen waves, found no imaginary mode at its own wavevectors."]}, "run_times": {"this_property": ["Drawing of randomly displaced supercells: 2 s on 4 vCPUs (Intel Xeon).", "r²SCAN single point, 56 runs: from 9 s (88 atoms, 4 k-points) to 28 s (110 atoms, 2×2×2 k-mesh) on 16 vCPUs (AMD EPYC), summing to 13 min.", "r²SCAN single point, 12 runs (66 atoms, 4 k-points): 15 to 26 s each on 4 vCPUs (AMD EPYC), summing to 4.4 min.", "r²SCAN DFPT permittivity and Born charges with their ground state (22 atoms, 32 k-points, further k-points of its own for the field's response): 13 s on 16 vCPUs (AMD EPYC).", "phono3py and FourPhonon, phonon Boltzmann transport with three-phonon scattering and randomly sampled four-phonon processes, after a fit of force constants to given forces (22 atoms, 375 three-phonon q-points): 4.7 min on 16 vCPUs (AMD EPYC).", "Together these used 5.1 vCPU-hours."]}}